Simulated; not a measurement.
{"formula": "Sc4PtGaO", "space_group": "Cmcm", "property": "Bader charges", "method": {"name": "r²SCAN, with Bader's analysis of the density", "program": "our DFT code", "known_error": "In our tests on over 100 crystals, our DFT code's and VASP's mean charges of an element differed by 0.01 e in the median, and by about 0.3 e at most, in perchlorates, where our DFT code's match a calculation with all the electrons."}, "notes": ["A Bader charge is not an oxidation state: in a salt it's usually smaller, and in an alloy it also counts how the atoms share the space.", "Our own script averages the atoms' charges, and gives any maximum of the density on a bond between two like atoms of a non-metal or metalloid to those atoms.", "Electrons between the atoms, as in an electride, count as an atom's unless the density has a maximum there.", "The values leave out spin–orbit coupling."], "values": {"mean_charges_e": {"Sc": 1.57, "Pt": -2.64, "Ga": -2.13, "O": -1.51}, "mean_basin_volumes_Å3": {"Sc": 11.6, "Pt": 35.7, "Ga": 32.8, "O": 11.8}}, "structure": {"cell": {"a": 6.064, "b": 13.814, "c": 6.047}, "sites": [["Sc", "4c", 0, 0.0666, 0.25], ["Sc", "4c", 0, 0.4208, 0.25], ["Sc", "8d", 0.25, 0.25, 0], ["Pt", "4c", 0, 0.8805, 0.25], ["Ga", "4c", 0, 0.6181, 0.25], ["O", "4c", 0, 0.2537, 0.25]], "relaxed_in": "r²SCAN", "starting_structure": "a calculated one from the Alexandria database"}, "ground_state": {"method": "r²SCAN", "program": "our DFT code", "energy_above_hull_meV_per_atom": 91, "magnetic_order": "none"}, "run_times": {"this_property": ["Our DFT code, r²SCAN single point with Bader charges (14 atoms, 420 k-points): 15 s on 16 vCPUs (AMD EPYC)."]}}